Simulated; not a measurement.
{"formula": "Cr2(PO4)I", "space_group": "P2_1/c", "property": "phonon spectrum", "method": {"name": "harmonic phonons by finite displacements in r²SCAN+U", "program": "The DFT code for the forces and phonopy 4.13 for the interpolation, with our own scripts for the force constants and sums", "known_error": "In our tests of r²SCAN on magnetic insulators, mostly with a U, the highest optical frequency at Γ, without any longitudinal shift, was typically 1% from the measured one and at worst 35% (17 crystals), and the entropy, which lacks the spins' part, up to 22% too low (4)."}, "notes": ["The force constants are from frozen waves at 8 distinct wavevectors, on a superlattice that is at least 12 Å across.", "Its magnetic state has less symmetry than its space group, as has any distortion that comes with it, which can split modes, and where it makes two kinds of one named point, the softer is listed.", "The LO–TO splitting is from Born charges and ε∞ found by perturbation theory with PBEsol+U, on the crystal as relaxed in PBEsol+U, with a U of 2.8 eV on Cr, so the longitudinal modes and the highest frequency are less sure than the rest.", "The sums over the modes are given whether or not the crystal survives to each temperature, and leave out anharmonicity, thermal expansion and the spins' part.", "An instability between the calculated wavevectors could be missed, as could a weak one to a uniform strain.", "The Debye temperature is that of a Debye spectrum with the same mean frequency, and can lie far from the usual one, which rests on the sound waves.", "The dispersion's lines are in the reciprocal axes of the conventional cell, and run from Γ up to the wave that doubles the primitive cell. A point with * is interpolated, which is least sure for the lowest branches, and can make a real mode imaginary. At ζ = 0 the longitudinal modes have their shift for that direction. The moments make some equivalent directions unlike. Each line is only one of those, and its indices don't say which. Only the lowest and the highest modes are listed, and … stands for the rest.", "Wavevectors q are in the reciprocal axes of the conventional cell.", "The values leave out spin–orbit coupling.", "The remaining notes are on the crystal's structure and ground state.", "In our tests on oxides, the gap in r²SCAN with a U missed measured ones by 0.5 eV on average, and was about as often too wide as too narrow.", "r²SCAN+U can choose the wrong magnetic order, or give one to a crystal that really has none."], "structure": {"cell": {"a": 6.418, "b": 6.333, "c": 12.581, "beta": 104.83}, "sites": [["Cr", "4e", 0.0399, 0.1494, 0.1014], ["Cr", "4e", 0.4094, 0.5088, 0.1063], ["P", "4e", 0.0737, 0.1306, 0.3771], ["O", "4e", 0.0347, 0.1647, 0.9375], ["O", "4e", 0.055, 0.1713, 0.2587], ["O", "4e", 0.0977, 0.0332, 0.6077], ["O", "4e", 0.3001, 0.0376, 0.4362], ["I", "4e", 0.5026, 0.0289, 0.1599]], "relaxed_in": "r²SCAN+U (U = 1 eV on Cr)", "starting_structure": "a calculated one from the Materials Project"}, "values": {"has_imaginary_modes": false, "highest_frequency_cm-1": 1269, "optical_frequencies_at_gamma_cm-1": [38, 40, 64, 71, 74, 78, 81, 86, 89, 90, 93, 95, 96, 98, 100, 114, 124, 130, 134, 136, 138, 141, 143, 151, 156, 158, 161, 163, 172, 181, 182, 194, 198, 203, 207, 210, 218, 230, 237, 238, 241, 246, 265, 266, 267, 298, 306, 308, 312, 330, 355, 383, 385, 401, 402, 402, 405, 410, 428, 431, 436, 500, 501, 532, 534, 536, 536, 542, 543, 598, 600, 606, 608, 617, 630, 632, 650, 910, 919, 937, 939, 952, 955, 956, 957, 964, 967, 990, 994, 1219, 1220, 1222, 1268], "frequencies_at_zone_boundary_cm-1": {"q = (0, 0, 1/2)": [30, 30, 36, 36, 54, 54, 67, 67, 82, 82, 87, 87, 89, 89, 98, 99, 106, 106, 126, 126, 130, 131, 137, 138, 149, 149, 153, 153, 161, 162, 172, 172, 181, 181, 192, 193, 205, 205, 210, 211, 218, 218, 239, 239, 245, 245, 270, 270, 303, 304, 312, 312, 358, 358, 386, 386, 401, 401, 404, 405, 429, 429, 432, 433, 500, 501, 533, 533, 535, 535, 543, 543, 599, 599, 608, 608, 629, 629, 644, 644, 918, 918, 938, 938, 954, 954, 958, 958, 965, 966, 991, 992, 1220, 1220, 1264, 1264], "q = (1/2, 0, 1/2)": [42, 43, 66, 66, 67, 67, 78, 79, 82, 83, 89, 90, 94, 95, 97, 97, 109, 110, 122, 122, 138, 139, 145, 145, 155, 155, 161, 161, 172, 172, 186, 186, 199, 199, 207, 207, 215, 216, 232, 232, 234, 235, 242, 242, 258, 258, 268, 269, 285, 285, 288, 288, 352, 352, 373, 373, 379, 379, 391, 391, 423, 423, 438, 438, 510, 510, 523, 523, 532, 532, 542, 542, 606, 606, 616, 616, 626, 627, 643, 643, 924, 924, 948, 949, 952, 952, 956, 956, 984, 984, 1006, 1006, 1216, 1216, 1240, 1240], "q = (1/2, 0, 0)": [43, 43, 53, 56, 70, 75, 78, 79, 81, 83, 86, 92, 94, 96, 97, 97, 98, 109, 118, 118, 121, 137, 138, 141, 149, 157, 163, 165, 174, 174, 184, 187, 192, 199, 210, 216, 228, 228, 229, 233, 234, 244, 247, 249, 264, 264, 267, 278, 284, 285, 288, 289, 308, 355, 371, 377, 378, 385, 391, 396, 412, 430, 434, 442, 508, 512, 520, 524, 531, 534, 539, 544, 605, 610, 611, 616, 624, 634, 642, 642, 919, 931, 947, 948, 951, 951, 957, 959, 985, 986, 986, 1028, 1215, 1218, 1218, 1258], "q = (1/2, 1/2, 0)": [45, 45, 56, 57, 63, 64, 81, 81, 85, 86, 95, 95, 102, 102, 114, 115, 118, 119, 125, 126, 151, 152, 156, 156, 164, 164, 178, 178, 185, 186, 189, 189, 195, 196, 222, 222, 226, 226, 238, 238, 245, 245, 248, 248, 251, 251, 263, 264, 291, 291, 308, 308, 325, 325, 349, 350, 373, 373, 388, 388, 411, 411, 443, 443, 509, 509, 517, 517, 529, 530, 534, 534, 608, 608, 618, 618, 628, 628, 651, 651, 917, 918, 950, 950, 955, 956, 960, 961, 987, 987, 1004, 1005, 1215, 1215, 1234, 1234], "q = (0, 1/2, 0)": [48, 48, 50, 50, 62, 63, 72, 73, 85, 85, 90, 90, 100, 100, 110, 111, 115, 116, 118, 118, 135, 136, 138, 138, 148, 149, 158, 158, 171, 171, 188, 188, 192, 193, 202, 202, 220, 220, 231, 231, 238, 238, 248, 248, 266, 266, 273, 273, 283, 283, 296, 296, 331, 331, 382, 383, 385, 385, 395, 396, 414, 414, 434, 434, 509, 509, 522, 522, 534, 534, 536, 536, 604, 604, 616, 616, 626, 627, 647, 647, 913, 914, 939, 939, 954, 955, 962, 963, 974, 974, 1020, 1020, 1217, 1217, 1241, 1242], "q = (1/2, 1/2, 1/2)": [48, 49, 51, 51, 70, 70, 78, 78, 89, 89, 90, 90, 101, 102, 114, 115, 123, 123, 145, 146, 150, 150, 160, 160, 160, 160, 176, 177, 185, 186, 188, 188, 204, 204, 213, 213, 226, 226, 228, 229, 242, 242, 246, 246, 253, 254, 258, 258, 289, 290, 290, 290, 349, 349, 365, 366, 368, 368, 377, 378, 410, 410, 443, 443, 509, 509, 517, 518, 530, 530, 534, 535, 612, 613, 613, 613, 628, 629, 651, 651, 917, 918, 952, 952, 952, 953, 962, 962, 984, 984, 1005, 1005, 1224, 1224, 1226, 1226], "q = (0, 1/2, 1/2)": [49, 49, 53, 53, 62, 62, 73, 73, 84, 84, 92, 92, 94, 94, 112, 113, 115, 116, 133, 133, 134, 134, 148, 148, 151, 151, 160, 161, 171, 172, 181, 181, 193, 193, 204, 204, 217, 217, 223, 223, 237, 237, 241, 241, 269, 270, 272, 272, 276, 276, 281, 282, 369, 370, 370, 370, 382, 383, 393, 394, 414, 414, 434, 434, 509, 510, 523, 523, 535, 535, 535, 535, 608, 608, 612, 613, 627, 628, 646, 646, 913, 913, 939, 939, 954, 955, 965, 965, 972, 973, 1016, 1017, 1229, 1230, 1232, 1233]}, "dispersion_cm-1": {"(ζ, 0, 0)": {"ζ = 0": [0, 0, 0, 38, 40, 64, 71, 74, 78, 81, 86, 89, 91, 93, 95, 96, 98, "…", 1007, 1219, 1220, 1222, 1268], "ζ = 1/4*": [27, 31, 42, 48, 63, 67, 77, 77, 80, 80, 86, 88, 94, 96, 98, "…", 1019, 1217, 1219, 1220, 1264], "ζ = 1/2": [43, 43, 53, 56, 70, 75, 79, 79, 81, 83, 86, 92, 94, 96, 97, 97, "…", 1028, 1215, 1218, 1218, 1258]}, "(0, ζ, 0)": {"ζ = 0": [0, 0, 0, 38, 48, 64, 71, 74, 78, 81, 86, 89, 93, 95, 96, 98, 98, "…", 1005, 1219, 1220, 1222, 1268], "ζ = 1/4*": [28, 35, 42, 44, 62, 73, 74, 75, 81, 83, 84, 92, 94, 96, 103, "…", 1017, 1217, 1219, 1228, 1259], "ζ = 1/2": [48, 48, 50, 50, 62, 63, 72, 73, 85, 85, 90, 90, 100, 100, 110, 111, 115, "…", 1020, 1217, 1217, 1241, 1242]}, "(0, 0, ζ)": {"ζ = 0": [0, 0, 0, 38, 40, 64, 71, 74, 78, 81, 86, 89, 91, 94, 95, 96, 98, "…", 994, 1219, 1222, 1256, 1268], "ζ = 1/4*": [17, 18, 36, 43, 45, 54, 67, 76, 80, 80, 83, 90, 90, 93, 97, "…", 993, 1219, 1222, 1258, 1267], "ζ = 1/2": [30, 30, 36, 36, 54, 54, 67, 67, 82, 82, 87, 87, 89, 89, 98, 99, 106, 106, "…", 992, 1220, 1221, 1263, 1264]}}, "density_of_states": {"bin_width_cm-1": 100, "percent_of_modes": [14, 21, 17, 9, 5, 8, 8, 0, 0, 11, 1, 0, 4]}, "mean_frequency_cm-1": 404, "mean_frequency_by_element_cm-1": {"Cr": 212, "P": 643, "O": 521, "I": 83}, "debye_temperature_of_the_mean_frequency_K": 776, "widest_gap_cm-1": 255, "branch_groups": [{"branches": 64, "range_cm-1": [0, 450], "kinetic_energy_percent": {"O": 38, "Cr": 36, "I": 19}}, {"branches": 8, "range_cm-1": [500, 546], "kinetic_energy_percent": {"O": 76, "P": 19}}, {"branches": 8, "range_cm-1": [598, 655], "kinetic_energy_percent": {"O": 77, "P": 19}}, {"branches": 12, "range_cm-1": [910, 1028], "kinetic_energy_percent": {"O": 72, "P": 28}}, {"branches": 4, "range_cm-1": [1214, 1269], "kinetic_energy_percent": {"O": 67, "P": 33}}], "zero_point_energy_meV_per_atom": 75.2, "vibrational_free_energy_meV_per_atom": {"50 K": 75, "100 K": 73, "200 K": 61, "298 K": 42, "600 K": -50, "1000 K": -225}, "vibrational_entropy_J_per_K_mol_atoms": {"50 K": 2.2, "100 K": 6.8, "200 K": 15.1, "298 K": 21.7, "600 K": 36.0, "1000 K": 47.8}, "isochoric_heat_capacity_J_per_K_mol_atoms": {"50 K": 4.2, "100 K": 9.1, "200 K": 14.9, "298 K": 18.1, "600 K": 22.3, "1000 K": 23.9}, "isochoric_specific_heat_at_298_K_J_per_g_K": 0.444, "mean_on_site_force_constant_N_per_m": {"Cr": 180, "P": 985, "O": 353, "I": 60}, "rms_displacement_along_one_axis_at_298_K_Å": {"Cr": 0.089, "P": 0.067, "O": 0.091, "I": 0.114}, "rms_displacement_along_one_axis_at_0_K_Å": {"Cr": 0.045, "P": 0.039, "O": 0.057, "I": 0.043}, "rms_displacement_by_axis_at_298_K_Å": {"Cr": {"a": 0.091, "b": 0.098, "c": 0.074}, "P": {"a": 0.07, "b": 0.069, "c": 0.059}, "O": {"a": 0.098, "b": 0.095, "c": 0.077}, "I": {"a": 0.108, "b": 0.129, "c": 0.106}}}, "ground_state": {"method": "r²SCAN+U", "program": "dft", "energy_above_hull_meV_per_atom": 24, "magnetic_order": "antiferromagnetic"}, "notes_on_the_results": {"notes": ["The optical frequencies at Γ are without the shift of the longitudinal modes, which takes none above the highest.", "The zone's boundary is listed only where a wave doubles the cell. The softest mode there has 77% of its kinetic energy on I and 12% on Cr, and moves the atoms mostly along b. I moves furthest.", "The forces are those of its calculated antiferromagnetic order at 0 K."]}, "run_times": {"this_property": ["r²SCAN+U single point, 433 runs (spin-polarised): from 81 s (64 atoms, 32 k-points) to 19 min (128 atoms, 16 k-points) on 16 vCPUs, summing to 53 h.", "PBEsol+U single point, 3 runs (64 atoms, spin-polarised): from 28 s (12 k-points) to 79 s (54 k-points) on 16 vCPUs (Intel Xeon), summing to 2.9 min.", "PBEsol+U search for the lowest filling of the orbitals (64 atoms, 4 k-points, spin-polarised, light settings): 22 s on 16 vCPUs (Intel Xeon).", "PBEsol+U relaxation (64 atoms, 12 k-points, spin-polarised, 6 steps): 89 s on 16 vCPUs (Intel Xeon).", "PBEsol+U single point with band energies, 2 runs (64 atoms, 54 k-points, spin-polarised): 74 s (bands at 29 k-points) and 2.5 min (bands at 38 k-points) on 16 vCPUs.", "PBEsol+U DFPT permittivity and Born charges with their ground state (64 atoms, 18 k-points, further k-points of its own for the field's response, spin-polarised): 5.6 min on 16 vCPUs (AMD EPYC).", "phonopy, phonon spectrum and thermal properties from given force constants (32 atoms): 15 s on 4 vCPUs (AMD EPYC).", "phonopy, phonon density of states from given force constants (32 atoms): 6 s on 4 vCPUs (AMD EPYC).", "phonopy, phonon dispersion from given force constants (32 atoms): 2 s on 4 vCPUs (Intel Xeon).", "Together these used 849 vCPU-hours."]}}